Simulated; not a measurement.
{"formula": "Be2B", "space_group": "Fm-3m", "property": "relaxed structure and ground state", "method": {"name": "SCAN", "program": "VASP 6.6.1", "in_general": "The crystal is relaxed with density functional theory in VASP, a plane-wave PAW code, using SCAN, a meta-GGA functional, with spin. DFT starts from a learned potential's guess (PET-MAD or PET-OMat) where that lies near the starting structure, and from the starting structure too where the guess goes far. A few collinear magnetic orders are tried wherever a moment survives, and the relaxation keeps the starting symmetry unless such an order lowers it. All this is at 0 K, for perfectly ordered crystals, without zero-point energy, spin–orbit coupling, a Hubbard U or long-range dispersion forces. VASP gives the energies, forces and stresses, and our own optimiser moves the atoms and the cell, with the stress corrected for the finite cutoff."}, "values": {"volume_Å3_per_atom": 7.93, "density_g_per_cm3": 2.01, "formation_energy_eV_per_atom": 0.045, "band_gap_eV": 0.0, "magnetic_order": "none"}, "structure": {"cell": {"a": 4.565}, "sites": [["Be", "8c", 0.25, 0.25, 0.25], ["B", "4a", 0, 0, 0]], "relaxed_in": "SCAN", "starting_structure": "a measured one from the Crystallography Open Database", "before_relaxation": {"space_group": "Fm-3m", "cell": {"a": 4.67}, "sites": [["Be", "8c", 0.25, 0.25, 0.25], ["B", "4a", 0, 0, 0]]}}, "measured": ["Measured at an unlisted temperature: a = 4.670 Å (Wyckoff, Crystal Structures, volume 1, 1963; COD 9009052). The relaxed volume is 6.6% smaller."], "notes_on_the_results": {"notes": ["Relaxed Be₂B: space group Fm-3m, 3 atoms in the primitive cell, 7.93 Å³ per atom, 2.01 g/cm³", "Neighbours: Be has 4 B at 1.98 Å and 6 Be at 2.28 Å [BeB₄ tetrahedron]. B has 8 Be at 1.98 Å [BBe₈ cube].", "Formation energy: 0.045 eV per atom, from hcp Be (space group P6_3/mmc) and α-rhombohedral B (space group R-3m).", "Magnetism: no moments survive from a start with parallel spins.", "Band gap (SCAN): none, so it is a metal. The density of states at the Fermi level, averaged over about 0.1 eV, is 0.24 per eV per atom."]}, "run_times": {"this_calculation": ["VASP, SCAN single point (3 atoms, 6×6×6 k-mesh, spin-polarised, light settings): 7 s on 4 vCPUs (Intel Xeon).", "The learned potential PET-OMat, finite-difference Hessian to precondition DFT's relaxation, 2 runs (3 atoms): 9 to 11 s each on 4 vCPUs (AMD EPYC).", "VASP, SCAN relaxation, 2 runs (3 atoms, 3 steps): 17 s (9×9×9 k-mesh) and 28 s (17×17×17 k-mesh) on 4 vCPUs (Intel Xeon).", "VASP, SCAN single point with band energies (3 atoms, 12×12×12 k-mesh, bands at 145 k-points): 21 s on 4 vCPUs (Intel Xeon).", "Together these used 6.2 vCPU-minutes."]}}